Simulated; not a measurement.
{"formula": "HfCoP", "space_group": "Pnma", "property": "relaxed structure and formation energy", "method": {"name": "r²SCAN", "program": "dft", "known_error": "On compounds other than oxides and halides in our tests, it missed measured formation enthalpies by 0.06 eV per atom and volumes by 1.6% on average. Its competing phases and elements may have used any of our builds. Put on one zero, their energies agreed within 0.13 meV per atom in nine of ten, but about one magnetic run in fifty ended in another state."}, "notes": ["A learned potential took the relaxation's first steps, and DFT finished it. No distortion of lower symmetry was looked for, except any that an order of spins or orbitals brings, so the crystal may be unstable against one.", "The values with spin–orbit coupling rest on a further run, with no atom moved. All the others leave it out.", "The hull is built from a list of measured and predicted phases of these elements, in the same method. Most of those were relaxed by a learned potential and then loosely by DFT, which in a few left the potential's cell as it was.", "In our tests the cohesive energies of 22 transition metals missed by 0.4 eV per atom on average, and a compound carries its elements' errors in proportion.", "The states at the Fermi level are averaged over about 0.1 eV.", "The formation energy is relative to hcp Hf, ferromagnetic fcc Co (lower in r²SCAN than its usual form) and black P (measured enthalpies usually start from red P or else from white P, which lies higher).", "Our list of phases has no other structure of this formula, so none was compared.", "r²SCAN puts the magnetic metals Cr, Fe and Co too low in energy beside many of their compounds, so one that has been made can seem unstable, most of all where that element is among its competing phases. In our tests, the formation energies of CoSb, Co₂P, Zr₂Co, HfCo₂, FeGe, FeSi and Cr₃Si lay about 0.1 to 0.2 eV per atom above measured ones, but those of Pt's alloys with Cr or Fe (CrPt₃, FePt, FePt₃ and Fe₃Pt) lay about as far below."], "values": {"formation_energy_eV_per_atom": -1.098, "energy_above_hull_meV_per_atom": 0, "cohesive_energy_eV_per_atom": 5.92, "band_gap_eV": 0.0, "states_at_fermi_level_per_eV_per_atom": 0.1, "unenhanced_sommerfeld_coefficient_mJ_per_K2_per_mol_of_atoms": 0.25, "density_g_per_cm3": 11.1, "volume_Å3_per_atom": 13.39, "magnetic_order": "none", "formation_energy_with_spin_orbit_eV_per_atom": -1.098, "band_gap_with_spin_orbit_eV": 0.0, "states_at_fermi_level_with_spin_orbit_per_eV_per_atom": 0.11, "dimensions_of_bonding": 3, "is_polar": false, "nearest_neighbours_Å": {"Co–P": 2.28, "Hf–P": 2.63}, "neighbours": {"Hf": "5 P (3 at 2.63 and 2 at 2.65 Å), 6 Co (2 at 2.74, 1 at 2.77 and 3 at 2.94 Å) and 4 Hf (2 at 3.17 and 2 at 3.26 Å) [1 more P at 3.41 Å]", "Co": "4 P (2 at 2.28, 1 at 2.31 and 1 at 2.43 Å), 2 Co at 2.66 Å and 6 Hf (2 at 2.74, 1 at 2.77 and 3 at 2.94 Å) [CoP₄ tetrahedron, angles 101 to 115°]", "P": "4 Co (2 at 2.28, 1 at 2.31 and 1 at 2.43 Å) and 5 Hf (3 at 2.63 and 2 at 2.65 Å)"}, "lowest_mixture_of_other_formulas": [{"formula": "Hf2Co4P3", "space_group": "P-62m", "share_of_atoms": 0.667, "formation_energy_eV_per_atom": -0.943, "structure_is_from": "the Materials Project"}, {"formula": "Hf5CoP3", "space_group": "Pnma", "share_of_atoms": 0.333, "formation_energy_eV_per_atom": -1.133, "structure_is_from": "the Materials Project"}], "energy_above_that_mixture_meV_per_atom": -91}, "structure": {"cell": {"a": 6.241, "b": 3.652, "c": 7.049}, "sites": [["Hf", "4c", 0.0199, 0.25, 0.1832], ["Co", "4c", 0.1382, 0.25, 0.5619], ["P", "4c", 0.273, 0.25, 0.8855]], "relaxed_in": "r²SCAN", "before_relaxation": {"source": "a calculated one from the Materials Project", "space_group": "Pnma", "cell": {"a": 6.233, "b": 3.65, "c": 7.036}, "sites": [["Hf", "4c", 0.0198, 0.25, 0.1835], ["Co", "4c", 0.1387, 0.25, 0.5621], ["P", "4c", 0.2728, 0.25, 0.8853]]}}, "notes_on_the_results": {"notes": ["Through its 5 P, Hf shares edges with 6 Hf and 6 Co, and corners with 8 Hf (Hf–P–Hf 136°) and 8 Co. Through its 4 P, Co shares edges with 6 Hf and 2 Co, and corners with 8 Hf and 8 Co (Co–P–Co 107 to 127°).", "The relaxed crystal is itself among the listed phases, one from the Materials Project, and the Materials Project or the COD lists a sample in its space group.", "No lower state came from starting with parallel or opposed spins.", "It has no gap, as the valence and conduction bands overlap, by at least 0.24 eV.", "With spin–orbit coupling it has no gap, as the valence and conduction bands overlap by at least 0.22 eV. Without it there is none, as they overlap by at least 0.24 eV. The two overlaps come from different k-points, so a change in them needn't all be the coupling's."]}, "run_times": {"relaxation_and_ground_state": ["r²SCAN single point, 8 runs (12 atoms): from 13 s (60 k-points, spin-polarised) to 59 s (224 k-points, spin-polarised, light settings) on 4 vCPUs (AMD EPYC), summing to 4.2 min.", "r²SCAN single point, 3 runs (spin-polarised, light settings): from 10 s (12 atoms, 224 k-points) to 27 s (24 atoms, 120 k-points) on 16 vCPUs (AMD EPYC), summing to 62 s.", "r²SCAN relaxation (12 atoms, 240 k-points, 6 steps): 12 s on 16 vCPUs (AMD EPYC).", "r²SCAN single point with band energies, 2 runs (12 atoms, 280 k-points): 9 s (bands at 254 k-points) and 18 s (bands at 788 k-points) on 16 vCPUs (AMD EPYC).", "r²SCAN single point with band energies, 2 runs (12 atoms, 280 k-points, bands at 17 k-points): 21 s each on 4 vCPUs (AMD EPYC).", "r²SCAN single point with density of states (12 atoms, 108 k-points, 864-point k-mesh for the density of states): 9 s on 16 vCPUs (AMD EPYC).", "r²SCAN+SOC single point with density of states (12 atoms, 108 k-points, 864-point k-mesh for the density of states): 33 s on 16 vCPUs (AMD EPYC).", "r²SCAN+SOC single point with band energies (12 atoms, 108 k-points, bands at 15 k-points): 14 s on 16 vCPUs (AMD EPYC).", "Together these used 61 vCPU-minutes."]}}